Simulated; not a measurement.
{"formula": "KAsF6", "space_group": "R-3", "property": "shifts of the vibrations at Γ with pressure", "method": {"name": "harmonic modes at Γ, from force constants by perturbation theory in r²SCAN, in cells with 2% less and more volume, with the shape and atoms relaxed", "program": "The DFT code, with our own scripts for the modes and their slopes", "known_error": "In our tests on 14 insulators without moments, half of 62 measured slopes, all under 10 cm⁻¹ per GPa, were met within 0.4, and nine in ten within 1.1."}, "notes": ["A Grüneisen parameter is −d ln ν/d ln V, and a slope is that times the frequency over the bulk modulus, both at zero pressure and 0 K.", "In our tests, two codes' Grüneisen parameters differed by up to 0.15 for lines above 170 cm⁻¹, and mostly by up to 0.4 for those from 90 to 150, and none under 90 was compared. For a line near 90 cm⁻¹ that pressure softens fast, they were −5.9 and −4.4.", "Polar modes are taken at their transverse frequencies.", "The remaining notes are on the crystal's structure and ground state.", "The gap of a halide in r²SCAN is typically 25 to 35% too narrow, by our tests."], "values": {"highest_mode_slope_cm-1_per_GPa": 4.5, "highest_mode_gruneisen_parameter": 0.14, "least_gruneisen_parameter_of_modes_from_50_cm-1": -0.01, "modes": [{"frequency_cm-1": 66, "symmetry": "Ag", "allowed_in": "Raman", "gruneisen_parameter": 5.5, "slope_cm-1_per_GPa": 17.2, "kinetic_energy_and_motion": "F 100%; turns AsF₆ groups"}, {"frequency_cm-1": 92, "symmetry": "Eu", "allowed_in": "infrared", "gruneisen_parameter": 4.1, "slope_cm-1_per_GPa": 18.0, "kinetic_energy_and_motion": "K 83%"}, {"frequency_cm-1": 92, "symmetry": "Eg", "allowed_in": "Raman", "gruneisen_parameter": 3.4, "slope_cm-1_per_GPa": 15.2, "kinetic_energy_and_motion": "F 100%; turns AsF₆ groups"}, {"frequency_cm-1": 123, "symmetry": "Au", "allowed_in": "infrared", "gruneisen_parameter": 2.7, "slope_cm-1_per_GPa": 15.8, "kinetic_energy_and_motion": "K 82%"}, {"frequency_cm-1": 246, "symmetry": "Au", "allowed_in": "infrared", "gruneisen_parameter": 0.38, "slope_cm-1_per_GPa": 4.5, "kinetic_energy_and_motion": "F 100%; bends AsF₆ groups"}, {"frequency_cm-1": 250, "symmetry": "Eu", "allowed_in": "infrared", "gruneisen_parameter": 0.44, "slope_cm-1_per_GPa": 5.2, "kinetic_energy_and_motion": "F 100%; bends AsF₆ groups"}, {"frequency_cm-1": 361, "symmetry": "Ag", "allowed_in": "Raman", "gruneisen_parameter": 0.13, "slope_cm-1_per_GPa": 2.3, "kinetic_energy_and_motion": "F 100%; bends AsF₆ groups"}, {"frequency_cm-1": 366, "symmetry": "Eg", "allowed_in": "Raman", "gruneisen_parameter": 0.27, "slope_cm-1_per_GPa": 4.7, "kinetic_energy_and_motion": "F 100%; bends AsF₆ groups"}, {"frequency_cm-1": 370, "symmetry": "Eu", "allowed_in": "infrared", "gruneisen_parameter": -0.01, "slope_cm-1_per_GPa": -0.1, "kinetic_energy_and_motion": "F 67%, As 33%; bends AsF₆ groups"}, {"frequency_cm-1": 390, "symmetry": "Au", "allowed_in": "infrared", "gruneisen_parameter": 0.06, "slope_cm-1_per_GPa": 1.0, "kinetic_energy_and_motion": "F 65%, As 35%; bends AsF₆ groups"}, {"frequency_cm-1": 564, "symmetry": "Eg", "allowed_in": "Raman", "gruneisen_parameter": 0.2, "slope_cm-1_per_GPa": 5.3, "kinetic_energy_and_motion": "F 100%; stretches As–F antisymmetrically"}, {"frequency_cm-1": 671, "symmetry": "Ag", "allowed_in": "Raman", "gruneisen_parameter": 0.16, "slope_cm-1_per_GPa": 5.1, "kinetic_energy_and_motion": "F 100%; stretches As–F symmetrically"}, {"frequency_cm-1": 674, "symmetry": "Eu", "allowed_in": "infrared", "gruneisen_parameter": 0.12, "slope_cm-1_per_GPa": 3.9, "kinetic_energy_and_motion": "F 72%, As 28%; stretches As–F antisymmetrically"}, {"frequency_cm-1": 678, "symmetry": "Au", "allowed_in": "infrared", "gruneisen_parameter": 0.14, "slope_cm-1_per_GPa": 4.5, "kinetic_energy_and_motion": "F 71%, As 29%; stretches As–F antisymmetrically"}], "bulk_modulus_GPa": 21, "percent_change_of_axes_for_1_percent_of_volume": {"a": 0.34, "c": 0.32}}, "structure": {"cell": {"a": 7.303, "c": 7.17}, "sites": [["K", "3a", 0, 0, 0], ["As", "3b", 0, 0, 0.5], ["F", "18f", 0.0682, 0.2181, 0.6421]], "relaxed_in": "r²SCAN", "starting_structure": "a measured one from the Crystallography Open Database"}, "measured": ["The measured highest infrared-active phonon that isn't an LO mode is 703 cm⁻¹, by infrared absorption, on a powder in a KBr pellet (Lawless, NASA CR-72640, 1970).", "A measured frequency includes anharmonicity, which a harmonic one leaves out, and a mode that the measurement doesn't see can lie higher."], "ground_state": {"method": "r²SCAN", "program": "dft", "energy_above_hull_meV_per_atom": 0, "magnetic_order": "none"}, "notes_on_the_results": {"notes": ["A separate calculation of its harmonic spectrum, by frozen waves, found no imaginary mode at its own wavevectors."]}, "run_times": {"this_property": ["r²SCAN relaxation in a fixed cell, 5 runs (8 atoms, 325 k-points): from 6 s (1 step) to 9 s (5 steps) on 16 vCPUs (AMD EPYC), summing to 35 s.", "r²SCAN DFPT Γ-point phonons with their ground state, 3 runs (8 atoms, 100 k-points): 7 to 11 s each on 16 vCPUs, summing to 29 s.", "Together these used 17 vCPU-minutes."]}}